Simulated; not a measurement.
{"material": "amorphous SiO₂/largely crystalline HfO₂ with an oxide layer of 75% Ta and 25% Sn", "family": "dipole layers between amorphous silica and largely crystalline hafnia", "design": {"dopant": "Ta", "codopant": "Sn", "share": 25}, "added_cations_1e14_per_cm2": {"Sn": 1.81, "Ta": 5.44}, "method": "Learned potentials made this structure. NEP89 quenched the two films, and PET-MAD relaxed them, and then, with every mass set to 25 u, melted the middle of the stack at 5000 K, held it at 3200 K for 4.5 ps, cooled it to 1400 K in 9 ps and then to 100 K, and relaxed it. r²SCAN at 500 eV (PAW, Γ point, dipole correction) then relaxed it for up to 12 steps, towards 0.12 eV/Å. Atoms tagged 0 stayed where the potentials put them, and those tagged 2 moved as one body. The undoped stacks' and crystalline oxides' values were calculated beforehand in the DFT code, with the same PAW files. A threshold shift is the vacuum step of a blank, which is the same stack with a layer of HfO₂, less this stack's.", "check_against_measurements": "This method missed its check: for six elements, differences between mean shifts were 0.32 V off, where 0.25 was allowed and predicting no change gives 0.44. That supports a large change's direction, and not its size. The other quantities are unchecked. No measured shift was compared for Sn.", "limits": "There is no silicon channel, gate metal or fixed charge, and the layer was put at the interface by hand. The potentials have no explicit long-range electrostatics. PET-MAD's energies favour large dipoles more than r²SCAN's do, so it probably exaggerates differences between layers. The slab's free faces can set its gap. The melt's height is fixed by an assumed volume for each oxide, which the added thickness mostly repeats.", "note": "This is one small glass. Its step scatters from glass to glass by 0.6 to 1.2 V, depending on the layer, so only the mean of many is a prediction. A state's shares are as the DFT code divides it among the atoms, and another division would give other shares.", "zero_of_the_shifts": "The blank only adds HfO₂ to HfO₂, which should shift nothing, yet its vacuum step lies 0.26 ± 0.05 V from that of the stack with no layer, for an unknown cause. So the zero of these shifts is unsure by about that much, and those from the blank were mostly more negative than the measured ones. This layer's mean shift is negative from the blank and positive from the stack with no layer, so the calculation doesn't show which way it moves a threshold.", "threshold_shift_of_all_cells_V": {"mean": -0.155, "standard_error": 0.073, "cells": 118, "mean_from_the_stack_with_no_layer": 0.145}, "r2SCAN": {"vacuum_step_hafnia_less_silica_eV": -1.374, "slab_gap_eV": 3.713, "highest_filled_state_shares": {"Si": 0.0, "O": 0.96, "Hf": 0.04, "Ta": 0.0, "Sn": 0.0}, "lowest_empty_state_shares": {"Si": 0.0, "O": 0.42, "Hf": 0.08, "Ta": 0.38, "Sn": 0.12}, "threshold_shift_V": -0.252, "largest_force_left_eV_per_angstrom": 0.112, "dopants": {"Sn": {"effective_coordination_number": 5.34, "oxygen_bond_angstrom": 2.03, "share_of_its_oxygens_on_Si": 0.09, "share_of_its_oxygens_on_Hf": 0.82}, "Ta": {"effective_coordination_number": 5.13, "oxygen_bond_angstrom": 1.948, "share_of_its_oxygens_on_Si": 0.22, "share_of_its_oxygens_on_Hf": 0.63}}, "Si_O_Si_bridges": 45, "oxygens_on_one_Si": 7, "O_O_bonds": 0}, "structure_from_the_learned_potentials": {"cell_angstrom": [10.5, 10.5, 30.0], "elements": "Si Si O O Si O O Si O Si Si Si O O O O Si Si O O O O Si O O O O O Si O Si O O O O O Si O Si O Si O O O O O O O O O Si O Si Si Si Si O Si O O O O O Si Si O O O O O O Si O O O O O O Hf O O O O O Hf O O Hf O Hf O O Hf O O O Hf Hf O Hf Hf O O Hf O O O O Hf Hf O Hf Hf Hf O O O O Hf O O O O O O O Hf O Hf Hf O O Hf O O O O Hf Hf Hf O Hf O O Ta Ta O O O O O Sn O Sn Ta O O O O O O O Ta O O O O O Ta Ta O", "tags": "100111101110010111010010101001011010100111000111111010001110000100111010112212212112222221111121121222211212222121211112221111112122212121211122111111111111111111111111111", "positions_angstrom": [[7.092, 4.622, 13.031], [10.06, 7.42, 6.452], [2.42, 7.739, 7.59], [3.704, 8.2, 9.929], [5.017, 0.347, 15.285], [0.605, 3.469, 9.59], [6.19, 5.708, 10.058], [6.4, 3.985, 6.998], [5.829, 0.045, 11.042], [2.295, 1.542, 12.115], [8.297, 2.367, 11.731], [7.18, 6.887, 6.146], [9.618, 8.591, 7.504], [3.855, 1.26, 12.364], [2.889, 2.609, 8.515], [0.64, 9.271, 9.875], [0.518, 3.56, 11.202], [7.532, 4.839, 9.69], [6.654, 5.325, 6.056], [8.135, 5.766, 12.484], [2.307, 5.9, 5.795], [6.117, 7.909, 5.415], [4.988, 5.268, 11.059], [0.992, 3.598, 6.989], [4.094, 4.252, 10.174], [8.722, 7.001, 5.586], [9.819, 7.545, 11.469], [6.251, 1.048, 8.562], [8.091, 9.01, 7.869], [5.646, 4.526, 12.316], [3.432, 8.661, 8.441], [1.914, 0.723, 10.784], [1.466, 1.094, 13.505], [0.709, 1.144, 8.436], [7.771, 3.661, 10.75], [4.889, 4.062, 7.568], [9.33, 6.026, 11.396], [2.571, 5.163, 8.269], [4.986, 8.916, 6.04], [1.891, 7.939, 11.814], [1.498, 0.059, 9.357], [0.056, 9.729, 12.465], [0.806, 8.001, 5.548], [0.138, 6.085, 7.213], [6.625, 2.439, 6.417], [5.673, 0.211, 13.801], [8.025, 1.296, 10.506], [7.739, 3.159, 13.108], [9.946, 2.497, 11.784], [8.791, 5.836, 9.878], [3.47, 7.915, 11.488], [2.778, 10.134, 8.433], [0.489, 8.622, 11.369], [1.266, 2.675, 8.323], [3.678, 4.028, 8.635], [6.469, 0.862, 6.938], [4.115, 6.464, 11.713], [4.911, 0.017, 12.367], [8.297, 0.928, 12.858], [7.447, 4.266, 8.198], [7.717, 10.283, 6.881], [4.834, 8.659, 7.646], [3.55, 8.438, 5.354], [6.933, 0.339, 9.875], [1.484, 5.181, 7.043], [7.299, 7.582, 7.631], [1.929, 3.101, 11.89], [7.702, 9.488, 9.368], [5.696, 9.732, 16.237], [5.354, 0.035, 6.013], [4.171, 9.07, 12.381], [2.321, 7.546, 5.976], [2.362, 7.689, 21.091], [8.671, 9.6, 19.726], [3.666, 4.354, 24.595], [6.111, 7.849, 24.643], [7.555, 0.95, 21.039], [6.431, 6.097, 22.831], [7.548, 0.849, 23.111], [3.77, 4.622, 16.067], [3.71, 6.094, 22.635], [5.41, 2.596, 18.884], [5.079, 4.582, 20.506], [8.965, 9.596, 22.634], [7.548, 4.348, 23.117], [8.919, 7.849, 24.592], [3.665, 0.85, 24.586], [2.299, 7.846, 23.113], [6.106, 0.844, 24.636], [1.618, 8.587, 17.631], [2.629, 0.855, 21.08], [0.104, 1.925, 17.907], [10.276, 9.712, 20.809], [6.679, 5.05, 14.551], [8.912, 0.851, 24.587], [6.341, 7.358, 16.259], [1.45, 3.157, 18.781], [10.213, 6.096, 24.22], [2.021, 6.556, 18.966], [2.3, 4.348, 23.117], [4.964, 9.595, 24.214], [6.43, 2.599, 22.829], [1.185, 9.597, 22.833], [6.628, 4.256, 19.284], [3.062, 1.951, 18.86], [6.11, 4.344, 24.646], [1.095, 6.85, 16.533], [8.958, 2.602, 22.635], [4.962, 6.095, 24.222], [2.296, 0.849, 23.115], [3.709, 2.605, 22.636], [0.71, 5.953, 20.464], [7.551, 7.846, 23.116], [4.189, 2.125, 20.522], [1.18, 6.096, 22.826], [10.438, 1.145, 20.718], [4.981, 0.311, 20.382], [9.316, 8.322, 17.59], [9.018, 2.48, 20.558], [8.917, 4.354, 24.592], [3.712, 9.594, 22.63], [1.179, 2.597, 22.825], [7.379, 5.944, 18.371], [4.808, 8.137, 20.384], [2.361, 4.735, 20.946], [0.106, 3.86, 20.121], [7.866, 9.082, 16.492], [7.372, 7.832, 21.006], [10.212, 9.596, 24.222], [3.867, 6.21, 20.368], [0.861, 7.845, 24.642], [0.855, 0.849, 24.644], [4.961, 2.597, 24.221], [3.452, 9.356, 18.332], [0.86, 4.345, 24.643], [6.014, 4.174, 17.153], [3.668, 7.848, 24.585], [3.256, 9.493, 20.39], [10.21, 2.598, 24.219], [8.526, 7.493, 19.326], [10.093, 7.614, 20.725], [6.667, 9.634, 20.407], [6.435, 9.596, 22.823], [8.958, 6.099, 22.634], [9.67, 0.259, 13.758], [4.342, 3.052, 17.258], [1.122, 4.454, 17.229], [2.529, 2.347, 16.433], [1.121, 10.034, 16.394], [9.877, 5.98, 18.881], [8.056, 0.59, 16.807], [10.052, 5.653, 16.931], [8.763, 4.016, 16.45], [4.957, 8.238, 17.559], [1.761, 1.008, 15.459], [8.837, 9.46, 14.767], [8.144, 2.714, 18.684], [5.124, 1.792, 16.04], [0.107, 5.052, 11.658], [1.249, 9.414, 19.446], [8.684, 6.486, 15.808], [3.279, 7.632, 16.54], [7.041, 5.608, 16.272], [7.772, 4.13, 20.918], [10.184, 1.521, 15.262], [4.493, 6.393, 18.327], [3.405, 0.127, 15.125], [3.216, 4.292, 18.451], [9.015, 2.166, 17.018], [2.807, 5.794, 17.168], [6.708, 8.815, 18.463]]}, "structure_after_r2SCAN": {"cell_angstrom": [10.5, 10.5, 30.0], "elements": "Si Si O O Si O O Si O Si Si Si O O O O Si Si O O O O Si O O O O O Si O Si O O O O O Si O Si O Si O O O O O O O O O Si O Si Si Si Si O Si O O O O O Si Si O O O O O O Si O O O O O O Hf O O O O O Hf O O Hf O Hf O O Hf O O O Hf Hf O Hf Hf O O Hf O O O O Hf Hf O Hf Hf Hf O O O O Hf O O O O O O O Hf O Hf Hf O O Hf O O O O Hf Hf Hf O Hf O O Ta Ta O O O O O Sn O Sn Ta O O O O O O O Ta O O O O O Ta Ta O", "tags": "100111101110010111010010101001011010100111000111111010001110000100111010112212212112222221111121121222211212222121211112221111112122212121211122111111111111111111111111111", "positions_angstrom": [[7.166, 4.649, 13.027], [10.06, 7.42, 6.452], [2.42, 7.739, 7.59], [3.731, 8.187, 9.918], [5.364, 0.3, 15.187], [0.626, 3.467, 9.599], [6.267, 5.674, 10.075], [6.4, 3.985, 6.998], [5.8, -0.085, 10.935], [2.431, 1.55, 12.072], [8.376, 2.353, 11.766], [7.18, 6.887, 6.146], [9.618, 8.591, 7.504], [3.999, 1.292, 12.284], [2.889, 2.609, 8.515], [0.698, 9.25, 9.835], [0.581, 3.548, 11.21], [7.611, 4.821, 9.686], [6.654, 5.325, 6.056], [8.18, 5.784, 12.429], [2.307, 5.9, 5.795], [6.117, 7.909, 5.415], [5.049, 5.264, 11.06], [0.992, 3.598, 6.989], [4.127, 4.27, 10.168], [8.722, 7.001, 5.586], [9.866, 7.549, 11.458], [6.251, 1.048, 8.562], [8.091, 9.01, 7.869], [5.71, 4.541, 12.335], [3.432, 8.661, 8.441], [1.983, 0.748, 10.753], [1.688, 1.042, 13.487], [0.709, 1.144, 8.436], [7.941, 3.649, 10.726], [4.889, 4.062, 7.568], [9.386, 6.029, 11.36], [2.571, 5.163, 8.269], [4.986, 8.916, 6.04], [1.928, 7.86, 11.774], [1.517, 0.068, 9.351], [0.203, 9.78, 12.34], [0.806, 8.001, 5.548], [0.138, 6.085, 7.213], [6.625, 2.439, 6.417], [5.871, 0.175, 13.648], [7.966, 1.268, 10.609], [7.795, 3.176, 13.092], [10.044, 2.445, 11.809], [8.86, 5.842, 9.837], [3.51, 7.903, 11.477], [2.778, 10.134, 8.433], [0.558, 8.593, 11.321], [1.266, 2.675, 8.323], [3.678, 4.028, 8.635], [6.469, 0.862, 6.938], [4.203, 6.477, 11.716], [4.974, -0.019, 12.305], [8.475, 0.964, 12.95], [7.447, 4.266, 8.198], [7.717, 10.283, 6.881], [4.834, 8.659, 7.646], [3.55, 8.438, 5.354], [6.938, 0.322, 9.865], [1.484, 5.181, 7.043], [7.299, 7.582, 7.631], [2.009, 3.104, 11.88], [7.759, 9.506, 9.365], [6.12, 9.685, 16.078], [5.354, 0.035, 6.013], [4.146, 9.086, 12.384], [2.321, 7.546, 5.976], [2.975, 7.699, 21.01], [9.29, 9.578, 19.596], [4.304, 4.366, 24.519], [6.75, 7.86, 24.567], [8.201, 0.948, 20.962], [7.069, 6.108, 22.755], [8.186, 0.86, 23.034], [4.321, 4.565, 16.003], [4.348, 6.105, 22.558], [6.006, 2.585, 18.833], [5.688, 4.586, 20.442], [9.603, 9.608, 22.558], [8.187, 4.359, 23.041], [9.557, 7.86, 24.515], [4.303, 0.861, 24.51], [2.938, 7.857, 23.036], [6.745, 0.856, 24.56], [2.238, 8.559, 17.577], [3.24, 0.867, 20.996], [0.603, 1.84, 17.805], [10.871, 9.702, 20.721], [6.9, 5.103, 14.562], [9.551, 0.862, 24.511], [6.989, 7.372, 16.227], [2.022, 3.041, 18.577], [10.851, 6.108, 24.144], [2.61, 6.576, 18.87], [2.938, 4.359, 23.041], [5.603, 9.606, 24.138], [7.068, 2.61, 22.752], [1.823, 9.609, 22.756], [7.231, 4.235, 19.224], [3.691, 1.914, 18.757], [6.748, 4.355, 24.57], [1.659, 6.853, 16.461], [9.597, 2.613, 22.558], [5.6, 6.107, 24.146], [2.935, 0.86, 23.039], [4.348, 2.616, 22.56], [1.332, 5.944, 20.357], [8.189, 7.858, 23.04], [4.79, 2.124, 20.448], [1.819, 6.108, 22.749], [11.055, 1.129, 20.647], [5.595, 0.316, 20.307], [9.761, 8.213, 17.438], [9.67, 2.502, 20.495], [9.555, 4.366, 24.516], [4.351, 9.606, 22.554], [1.818, 2.609, 22.749], [7.949, 5.921, 18.285], [5.408, 8.129, 20.303], [2.98, 4.789, 20.9], [0.778, 3.819, 19.968], [8.341, 9.131, 16.43], [7.988, 7.856, 20.927], [10.85, 9.608, 24.145], [4.488, 6.216, 20.307], [1.5, 7.856, 24.566], [1.494, 0.86, 24.568], [5.6, 2.609, 24.145], [4.054, 9.331, 18.253], [1.498, 4.356, 24.566], [6.586, 4.111, 17.102], [4.307, 7.859, 24.509], [3.867, 9.496, 20.312], [10.849, 2.609, 24.143], [9.113, 7.467, 19.242], [10.705, 7.599, 20.609], [7.288, 9.66, 20.323], [7.074, 9.607, 22.747], [9.597, 6.11, 22.558], [9.998, 0.387, 13.668], [4.904, 3.021, 17.204], [1.664, 4.458, 17.118], [2.955, 2.32, 16.444], [1.551, 10.027, 16.431], [10.455, 5.946, 18.79], [8.449, 0.63, 16.796], [10.604, 5.664, 16.831], [9.234, 3.992, 16.424], [5.534, 8.196, 17.474], [2.112, 1.002, 15.482], [9.341, 9.542, 14.751], [8.714, 2.716, 18.677], [5.553, 1.735, 15.947], [0.142, 5.032, 11.664], [1.86, 9.414, 19.374], [9.256, 6.304, 15.576], [3.856, 7.6, 16.457], [7.606, 5.57, 16.206], [8.405, 4.154, 20.852], [10.565, 1.571, 15.249], [5.071, 6.354, 18.233], [3.739, 0.128, 15.078], [3.757, 4.256, 18.373], [9.483, 2.152, 16.972], [3.361, 5.758, 17.079], [7.238, 8.868, 18.383]]}, "run_times": ["melt and quench of 2 cells with the learned potential PET-MAD, 64 runs (171 atoms): 2,475 to 5,397 s each on 4 vCPUs (AMD EPYC, Intel Xeon).", "r²SCAN relaxation, 128 runs (171 atoms): 139 to 2,448 s each on 16 vCPUs (AMD EPYC, Intel Xeon).", "HSE06 single point, 4 runs (171 atoms): 484 to 1,053 s each on 16 vCPUs (AMD EPYC, Intel Xeon)."]}